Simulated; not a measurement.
{"formula": "NiU2O6", "space_group": "P321", "property": "lattice thermal conductivity", "of": {"temperature_K": 300}, "method": {"name": "the phonons' Boltzmann equation with three-phonon, four-phonon and isotope scattering but none by spins, and wave-like tunnelling between branches, on forces from r²SCAN+U", "program": "The DFT code, phono3py 4.13 and FourPhonon 1.3, with our own scripts for the force constants", "known_error": "In our test of r²SCAN near 300 K on 44 crystals that are bonded in three dimensions, it lay typically 13% above single crystals' measured values and 50% above polycrystals', and one in ten was off by a factor of 2. None of those was a metal or a magnet, or held hydrogen."}, "notes": ["The crystal is taken as perfectly ordered, and any mixing of its elements on one kind of site, as in a solid solution, would usually lower the conductivity, and greatly if their masses differ widely.", "The conductivity is a mean over directions, for the perfect lattice as it is at 0 K, whether or not that survives to this temperature.", "The forces are those of the ferrimagnetic state that was calculated, at 0 K. Heat that the spins carry is left out, and so is their scattering of phonons. That scattering would lower the lattice's part, above all where the spins are disordered. In our test at 300 K, MnF₂, MnO and MnTe, and NiO and Fe₂O₃ with a U, came out at 0.7 to 1.4 times their measured conductivities, but Cr₂O₃ at 3.4 times.", "The strongest bonds set the cubic forces' share, which says little of a loosely held atom.", "The carriers' medians are weighted by the heat that each mode carries, and that of the free path needn't be the product of the other two. These medians follow whichever modes still carry the heat, so more scattering can raise them.", "Branches are counted from the lowest at each wavevector.", "The phonons' mesh has 225 wavevectors, and a listed mode's share of the heat is that of all its equivalent wavevectors together. The modes nearest Γ also stand for the longer waves that the mesh misses, so their shares, and those of the lowest frequencies, depend on the mesh.", "Tunnelling between branches is in the conductivity, and is left out of the shares of the heat and of the medians.", "An element's sites are numbered in the order in which the structure lists them.", "The heat capacity and the diffusivity too are the vibrations' alone.", "Wavevectors q are in the reciprocal axes of the conventional cell.", "The vibrations are calculated without spin–orbit coupling, which can shift them with such heavy atoms.", "The remaining notes are on the crystal's structure and ground state.", "The ground state's moments on uranium are the spins alone, without the orbital moments that spin–orbit coupling brings. The real moments on uranium, and their order, may be quite different, or they may vanish.", "In our tests on oxides, the gap in r²SCAN with a U missed measured ones by 0.5 eV on average, and was about as often too wide as too narrow.", "With spin–orbit coupling a gap in r²SCAN+U is usually too narrow, so it needn't be nearer the real one than the gap without.", "r²SCAN+U can choose the wrong magnetic order, or give one to a crystal that really has none."], "values": {"conductivity_W_per_m_K": 5.7, "conductivity_by_axis_W_per_m_K": {"a": 4.9, "b": 4.9, "c": 7.3}, "isotopically_pure_conductivity_W_per_m_K": 5.8, "conductivity_in_100_nm_grains_W_per_m_K": 3.7, "conductivity_by_axis_within_one_100_nm_grain_W_per_m_K": {"a": 3.1, "b": 3.1, "c": 4.8}, "frequency_below_which_heat_is_carried_in_100_nm_grains_cm-1": {"50%": 58, "90%": 144}, "percent_of_heat_by_the_lowest_three_branches_in_100_nm_grains": 60, "lattice_thermal_diffusivity_mm2_per_s": 2.2, "isochoric_heat_capacity_MJ_per_m3_K": 2.56, "heat_carriers": {"median_free_path_nm": 60, "median_speed_km_per_s": 2.3, "median_lifetime_ps": 23, "percent_of_heat_capacity_that_carries_half_the_heat": 0.73}, "frequency_below_which_heat_is_carried_cm-1": {"50%": 45, "90%": 113}, "percent_of_heat_by_frequency_cm-1": {"0 to 40": 32, "40 to 60": 37, "60 to 80": 10, "80 to 100": 7, "100 to 120": 6, "120 to 140": 2, "140 to 160": 1, "160 to 180": 1, "over 180": 5}, "percent_of_heat_by_branch": {"1": 31, "2": 27, "3": 17, "4": 4, "5": 2, "6": 3, "7 to 81": 17}, "modes_that_carry_the_most_heat": [{"branch": 3, "at": "q = (1/5, 0, 0)", "equivalent_wavevectors": 6, "frequency_cm-1": 40, "speed_km_per_s": 4.4, "lifetime_ps": 24, "percent_of_heat": 5.2}, {"branch": 2, "at": "q = (1/5, 0, 0)", "equivalent_wavevectors": 6, "frequency_cm-1": 27, "speed_km_per_s": 3.1, "lifetime_ps": 48, "percent_of_heat": 5.1}, {"branch": 1, "at": "q = (1/5, 0, 0)", "equivalent_wavevectors": 6, "frequency_cm-1": 20, "speed_km_per_s": 2.3, "lifetime_ps": 81, "percent_of_heat": 4.9}, {"branch": 1, "at": "q = (1/5, 0, 1/9)", "equivalent_wavevectors": 6, "frequency_cm-1": 25, "speed_km_per_s": 2.2, "lifetime_ps": 78, "percent_of_heat": 3.6}, {"branch": 1, "at": "q = (0, 1/5, 1/9)", "equivalent_wavevectors": 6, "frequency_cm-1": 25, "speed_km_per_s": 2.2, "lifetime_ps": 76, "percent_of_heat": 3.4}, {"branch": 2, "at": "q = (1/5, 0, 1/9)", "equivalent_wavevectors": 6, "frequency_cm-1": 31, "speed_km_per_s": 2.8, "lifetime_ps": 43, "percent_of_heat": 3.1}, {"branch": 3, "at": "q = (0, 0, 1/9)", "equivalent_wavevectors": 2, "frequency_cm-1": 37, "speed_km_per_s": 4.9, "lifetime_ps": 37, "percent_of_heat": 2.9}, {"branch": 1, "at": "q = (1/5, 1/5, 1/9)", "equivalent_wavevectors": 12, "frequency_cm-1": 40, "speed_km_per_s": 2.7, "lifetime_ps": 27, "percent_of_heat": 2.9}], "heat_capacity_weighted_anharmonic_linewidth_percent_of_frequency": 1.8, "cubic_forces_at_classical_thermal_displacements_percent_of_harmonic": 14, "four_phonon_percent_of_heat_carrying_phonons_scattering": 3, "tunnelling_percent_of_conductivity": 9}, "structure": {"cell": {"a": 9.066, "c": 5.031}, "sites": [["Ni", "1a", 0, 0, 0], ["Ni", "2d", "1/3", "2/3", 0.4958], ["U", "3e", 0.356, 0, 0], ["U", "3f", 0.6904, 0, 0.5], ["O", "6g", 0.097, 0.2209, 0.224], ["O", "6g", 0.1136, 0.5695, 0.2658], ["O", "6g", 0.2208, 0.4468, 0.7272]], "relaxed_in": "r²SCAN+U (U = 2.4 eV on Ni and 1 eV on uranium)", "starting_structure": "a calculated one from the Materials Project"}, "ground_state": {"method": "r²SCAN+U", "program": "dft", "energy_above_hull_meV_per_atom": 0, "magnetic_order": "ferrimagnetic"}, "notes_on_the_results": {"notes": ["The force constants were fitted to the forces in 52 randomly displaced supercells, with Born charges found by perturbation theory with PBEsol+U, on the crystal as relaxed in that, with a U of 6.2 eV on Ni and 4 eV on uranium.", "The conductivity would be 2% higher without four-phonon scattering, and unchanged in the relaxation-time approximation.", "Our own correction for the longest sound waves, which phono3py's mesh samples poorly, gives 15% of the conductivity.", "The grains' walls are taken to scatter every phonon. The conductivity in grains includes 0.53 W/(m K) of tunnelling, which was calculated again with the walls' scattering added to the modes' widths. The values by axis within one grain include tunnelling.", "Tunnelling isn't calculated again for the mean values without four-phonon scattering and with one isotope of each element, but is held at 0.53 W/(m K).", "By the fitted force constants, the lowest optical mode at Γ is 72 cm⁻¹, moving the atoms mostly perpendicular to c, with 92% of its kinetic energy on U (56% on U1 and 36% on U2); and the lowest mode of the waves that double the cell, at M, is 48 cm⁻¹, moving the atoms mostly perpendicular to c, with 80% of its kinetic energy on U (40% on U2 and 40% on U1) and 13% on O. A mode can be low because its atoms are heavy, so these shares needn't show which atom is held most loosely.", "A separate calculation of its harmonic spectrum, by frozen waves, found no imaginary mode at its own wavevectors."]}, "run_times": {"this_property": ["Drawing of randomly displaced supercells: 3 s on 4 vCPUs (AMD EPYC).", "r²SCAN+U single point, 54 runs (spin-polarised): from 2.3 min (81 atoms, 4 k-points) to 26 min (135 atoms, 6 k-points) on 16 vCPUs (AMD EPYC), summing to 7.4 h.", "r²SCAN+U single point, 2 runs (135 atoms, 2×2×2 k-mesh, spin-polarised): 12 to 13 min each on 32 vCPUs (AMD EPYC).", "PBEsol+U single point, 2 runs (27 atoms, 36 k-points, spin-polarised): 96 s to 1.9 min each on 4 vCPUs (AMD EPYC).", "PBEsol+U single point (27 atoms, 128 k-points, spin-polarised): 81 s on 16 vCPUs (AMD EPYC).", "PBEsol+U search for the lowest filling of the orbitals (27 atoms, 9 k-points, spin-polarised, light settings): 67 s on 4 vCPUs (AMD EPYC).", "PBEsol+U relaxation (27 atoms, 36 k-points, spin-polarised, 6 steps): 2.7 min on 16 vCPUs (AMD EPYC).", "PBEsol+U single point with band energies, 6 runs (27 atoms, 128 k-points, spin-polarised): from 69 s (bands at 8 k-points) to 1.8 min (bands at 40 k-points) on 16 vCPUs (AMD EPYC), summing to 8.8 min.", "PBEsol+U DFPT permittivity and Born charges with their ground state (27 atoms, 36 k-points, spin-polarised): 8.1 min on 16 vCPUs (AMD EPYC).", "phono3py and FourPhonon, phonon Boltzmann transport with three-phonon scattering and randomly sampled four-phonon processes, after a fit of force constants to given forces (27 atoms, 225 three-phonon q-points): 8.7 min on 16 vCPUs (AMD EPYC).", "Together these used 140 vCPU-hours."]}}